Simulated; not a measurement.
{"formula": "Nb2CrMn", "space_group": "P4/mmm", "property": "magnetic ground state among collinear orders", "method": {"name": "r²SCAN", "program": "dft", "known_error": "On metals of V to Ni other than oxides and halides in our tests, it told rightly whether a magnet has a net moment or is an antiferromagnet in 82 of 96, made strong magnets' net moments 14% too large on average, and gave moments to 13 of 22 that have no magnetic order. Its competing phases and elements may have used any of our builds. Put on one zero, their energies agreed within 0.13 meV per atom in nine of ten, but about one magnetic run in fifty ended in another state."}, "notes": ["The moments are spins alone, and a site's is that within a sphere whose radius is about 0.4 of its atom's shortest bond.", "Moments that are too large can reverse the polarisation's sign, as they do in iron.", "r²SCAN puts the magnetic metals Cr, Fe and Co too low in energy beside many of their compounds, so one that has been made can seem unstable, most of all where that element is among its competing phases.", "In our tests r²SCAN made most magnetic metals' net moments too large, a few by over half. A weak moment can be several times too large, and even a large one may not be real."], "caution": "Some of these results are doubtful; see the notes after them.", "structure": {"cell": {"a": 3.074, "c": 6.163}, "sites": [["Nb", "2g", 0, 0, 0.2525], ["Cr", "1c", 0.5, 0.5, 0], ["Mn", "1d", 0.5, 0.5, 0.5]], "relaxed_in": "r²SCAN", "starting_structure": "a calculated one from the Alexandria database"}, "values": {"magnetic_order": "ferromagnetic", "kind_of_order_is_decided_in_this_method": true, "net_moment_μB_per_formula_unit": 0.71, "magnetisation_T": 0.14, "site_moments_μB": {"Nb": -0.28, "Cr": 1.0, "Mn": 0.47}, "spin_polarisation_at_fermi_level_percent": -41, "list_of_orders": [{"order": "parallel spins", "energy_meV_per_magnetic_atom": 0}, {"order": "spins opposed in none of the Cr–Cr pairs at 3.07 Å and all at 6.16 Å (no moment on Mn)", "energy_meV_per_magnetic_atom": 36}, {"order": "spins opposed in 1/4 of the Cr–Cr pairs at 3.07 Å and none at 6.16 Å (0.8 μB on Cr and 0.2 μB on Mn)", "energy_meV_per_magnetic_atom": 63}, {"order": "spins opposed in half of the Cr–Cr pairs at 3.07 Å and none at 6.16 Å (0.6 μB on Cr and no moment on Mn)", "energy_meV_per_magnetic_atom": 72}, {"order": "spins opposed in all of the Cr–Cr pairs at 3.07 Å and none at 6.16 Å (0.2 μB on Cr and 0.1 μB on Mn)", "energy_meV_per_magnetic_atom": 80}]}, "ground_state": {"method": "r²SCAN", "program": "dft", "energy_above_hull_meV_per_atom": 102}, "notes_on_the_results": {"notes": ["By their coarse meshes of k-points, the list's energies can be several meV off.", "The polarisation is averaged over about 0.1 eV, and is negative since it favours the minority spin.", "The opposed moments on Nb are too small to count in the order's name, and over 0.5 μB they would make it ferrimagnetic.", "This is the lowest state found from 18 collinear starts. The list's distances and energies, per Cr, are from rougher runs with fewer k-points, on the structure relaxed from parallel spins. With the two compared states relaxed and with the full k-points, the best other state lies 30 meV per Cr higher. The list leaves out further states, from +79 up."]}}